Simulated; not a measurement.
{"formula": "Ti4Rh3Cu4", "space_group": "Immm", "property": "orbital make-up of the electronic states", "method": {"name": "r²SCAN, with Löwdin's projections of the states", "program": "our DFT code", "known_error": "In our tests on 61 crystals, our DFT code and VASP agreed within 0.05 eV on a centre and 1 point on a share nine times in ten, but another choice of orbitals often changes a share by 10 to 60% of itself, and typically moves a centre by 0.1 eV, or by 0.3 for an early metal's d and 0.7 for a metal's p."}, "notes": ["Our DFT code projects the states on free atoms' orbitals, made orthogonal by Löwdin's method, and our own script averages over energy, so counts and shares are approximate.", "A shell's centre is the mean energy of the middle 80% of its filled states, over all its element's atoms, and its marks are the means around their 10% and 90% points. Its count includes its share of the bonds, so a formally empty shell has one too.", "Energies are from the Fermi level, and states are counted down to −12 eV, or −17 for Ti 3d. A shell may have gaps between its marks, so its centre is a mean and needn't be a level. Weight in a distant band can pull a mark far out, and the centre too.", "Densities of states are of both spins, and are converged to about 5%, except beside narrow peaks and in dips. Those at the Fermi level are averaged over about 0.1 eV, so beside a steep edge they take in its tail.", "The rest of the states lies in shells that aren't named, such as most elements' outer s, or in no orbital, as between the atoms. Most metals' empty p shells aren't projected on, so their neighbours' counts and shares take in part of that weight."], "caution": "The crystal's structure or ground state is in some doubt; see the notes after the results.", "structure": {"cell": {"a": 2.941, "b": 3.417, "c": 30.14}, "sites": [["Ti", "4i", 0, 0, 0.182], ["Ti", "4i", 0, 0, 0.4504], ["Rh", "2a", 0, 0, 0], ["Rh", "4i", 0, 0, 0.3608], ["Cu", "4i", 0, 0, 0.0925], ["Cu", "4i", 0, 0, 0.2694]], "relaxed_in": "r²SCAN", "starting_structure": "a calculated one from the Alexandria database"}, "values": {"filled_shells": {"Ti 3d": {"electrons_per_atom": 2.9, "centre_eV": -2.33, "lower_mark_eV": -4.8, "upper_mark_eV": -0.4}, "Rh 4d": {"electrons_per_atom": 8.4, "centre_eV": -3.16, "lower_mark_eV": -4.8, "upper_mark_eV": -1.5}, "Cu 3d": {"electrons_per_atom": 9.7, "centre_eV": -3.44, "lower_mark_eV": -4.5, "upper_mark_eV": -2.2}}, "states_at_the_fermi_level_per_eV_per_atom": 0.59, "mean_states_per_eV_per_atom_in_ranges_from_the_fermi_level": {"−1.5 to 0 eV": 0.57, "−0.3 to 0 eV": 0.49, "0 to 0.3 eV": 0.66, "0 to 1.5 eV": 0.98}, "shares_at_the_fermi_level_percent": {"Ti 3d": 57, "Rh 4d": 19, "Cu 3d": 4, "the rest": 19}, "states_at_the_fermi_level_per_eV_per_atom_of_its_element": {"Ti 3d": 0.92, "Rh 4d": 0.42, "Cu 3d": 0.068}}, "ground_state": {"method": "r²SCAN", "program": "our DFT code", "energy_above_hull_meV_per_atom": 25, "magnetic_order": "antiferromagnetic"}, "notes_on_the_results": {"notes": ["Within 1.5 eV of the Fermi level the density of states, per eV and atom and averaged over about 0.1 eV, is highest (1.45) at +1.25 eV. Within 1.5 eV of the Fermi level it is lowest (0.43) at −1.25 eV.", "The remaining notes are on the crystal's structure and ground state.", "Only some starts reach its moments, and DFT often gives such a metal moments that the real one lacks, so this one's may not be real."]}, "run_times": {"this_property": ["Our DFT code, r²SCAN single point with density of states (22 atoms, 864 k-points, 4,840-point k-mesh for the density of states, spin-polarised): 29 min on 16 vCPUs (AMD EPYC)."]}}